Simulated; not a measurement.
{"formula": "Ca8Rh3Pd2", "space_group": "Cmmm", "property": "relaxed structure and formation energy", "method": {"name": "r²SCAN", "program": "dft", "known_error": "On alloys and other crystals with few anions or none in our tests, it missed measured formation enthalpies by 0.05 eV per atom and volumes by 1.5% on average. Its competing phases and elements may have used any of our builds. Put on one zero, their energies agreed within 0.13 meV per atom in nine of ten, but about one magnetic run in fifty ended in another state."}, "notes": ["A learned potential took the relaxation's first steps, and DFT finished it. No distortion of lower symmetry was looked for, except any that an order of spins or orbitals brings, so the crystal may be unstable against one.", "The hull is built from a list of measured and predicted phases of these elements, in the same method. Most of those were relaxed by a learned potential and then loosely by DFT, which in a few left the potential's cell as it was.", "In our tests the cohesive energies of 22 transition metals missed by 0.4 eV per atom on average, and a compound carries its elements' errors in proportion.", "The states at the Fermi level are averaged over about 0.1 eV.", "A label such as Ca1 counts that element's sites, in the structure's order.", "The formation energy is relative to fcc Ca, fcc Rh and fcc Pd (ferromagnetic in r²SCAN, unlike the real metal; the moments lower that metal by about 10 meV per Pd atom).", "Our list of phases has no other structure of this formula, so none was compared."], "values": {"formation_energy_eV_per_atom": -0.385, "energy_above_hull_meV_per_atom": 75, "cohesive_energy_eV_per_atom": 3.55, "band_gap_eV": 0.0, "states_at_fermi_level_per_eV_per_atom": 0.53, "unenhanced_sommerfeld_coefficient_mJ_per_K2_per_mol_of_atoms": 1.26, "density_g_per_cm3": 4.19, "volume_Å3_per_atom": 25.69, "magnetic_order": "none", "dimensions_of_bonding": 3, "is_polar": false, "nearest_neighbours_Å": {"Ca–Rh": 2.92, "Ca–Pd": 3.01}, "neighbours": {"Ca1": "2 Rh at 3.00 Å, 2 Pd at 3.07 Å and 6 Ca (1 at 3.32, 4 at 3.47 and 1 at 3.64 Å)", "Ca2": "4 Rh (2 at 2.92 and 2 at 2.96 Å), 2 Pd at 3.02 Å and 6 Ca (1 at 3.35, 4 at 3.45 and 1 at 3.64 Å)", "Ca3": "3 Rh (1 at 2.95 and 2 at 2.96 Å), 2 Pd at 3.01 and 3.09 Å and 6 Ca at 3.33 to 3.64 Å", "Rh1": "8 Ca (4 at 2.95 and 4 at 2.96 Å), 4 Rh at 3.42 Å and 2 Pd at 3.45 Å", "Rh2": "8 Ca (2 at 2.92, 4 at 2.96 and 2 at 3.00 Å) and 2 Rh at 3.42 Å", "Pd": "8 Ca at 3.01 to 3.09 Å and 1 Rh at 3.45 Å"}, "lowest_mixture_of_other_formulas": [{"formula": "Ca5Rh2", "space_group": "C2/c", "share_of_atoms": 0.471, "formation_energy_eV_per_atom": -0.333, "structure_is_from": "Alexandria"}, {"formula": "Ca3Pd2", "space_group": "R-3", "share_of_atoms": 0.385, "formation_energy_eV_per_atom": -0.621, "structure_is_from": "the Materials Project"}, {"formula": "CaRh2", "space_group": "P6_3/mmc", "share_of_atoms": 0.144, "formation_energy_eV_per_atom": -0.448, "structure_is_by_analogy": true}], "energy_above_that_mixture_meV_per_atom": 75}, "structure": {"cell": {"a": 9.789, "b": 13.94, "c": 4.894}, "sites": [["Ca", "4i", 0, 0.1192, 0], ["Ca", "4i", 0, 0.38, 0], ["Ca", "8q", 0.2482, 0.3806, 0.5], ["Rh", "2c", 0.5, 0, 0.5], ["Rh", "4g", 0.2556, 0, 0], ["Pd", "4j", 0, 0.2527, 0.5]], "relaxed_in": "r²SCAN", "before_relaxation": {"source": "a calculated one from the Alexandria database", "space_group": "Cmmm", "cell": {"a": 9.82, "b": 14.012, "c": 4.944}, "sites": [["Ca", "4i", 0, 0.1195, 0], ["Ca", "4i", 0, 0.3796, 0], ["Ca", "8q", 0.2487, 0.3804, 0.5], ["Rh", "2c", 0.5, 0, 0.5], ["Rh", "4g", 0.2541, 0, 0], ["Pd", "4j", 0, 0.2521, 0.5]]}}, "notes_on_the_results": {"notes": ["No lower state came from starting with parallel spins."]}, "run_times": {"relaxation_and_ground_state": ["The learned potential PET-MAD, first guess at the structure, which DFT may not use (13 atoms): 10 s on 4 vCPUs (AMD EPYC).", "r²SCAN single point, 4 runs (13 atoms): from 8 s (96 k-points, light settings) to 44 s (96 k-points, spin-polarised, light settings) on 4 vCPUs, summing to 96 s.", "r²SCAN single point (13 atoms, 250 k-points): 19 s on 16 vCPUs (Intel Xeon).", "r²SCAN relaxation (13 atoms, 120 k-points, 4 steps): 15 s on 16 vCPUs (Intel Xeon).", "r²SCAN single point with band energies (13 atoms, 128 k-points, bands at 124 k-points): 17 s on 16 vCPUs (Intel Xeon).", "Together these used 21 vCPU-minutes."]}}